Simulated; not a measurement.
{"formula": "HfTiO4", "space_group": "P2_12_12", "property": "Seebeck coefficient against doping and temperature", "of": {"carriers": "electrons"}, "method": {"name": "Boltzmann equation at a constant relaxation time, on r²SCAN's bands with spin–orbit coupling", "program": "The DFT code and BoltzTraP2 26.3.1", "known_error": "In our only tests with gaps over 1 eV in r²SCAN, on three oxides and TiCoSb, whose gaps reach 2.2 eV, it fell short of all 14 measured coefficients, typically by a third."}, "notes": ["BoltzTraP2 interpolated the bands from 160 k-points that symmetry leaves distinct, and misses further points near the edges by about 1 meV.", "Each mass is that of one parabolic band with as many electrons and the same conductivity or Seebeck coefficient.", "The values without an axis are for grains of all orientations side by side.", "While one sign of carrier conducts, the coefficient depends on how the relaxation time changes with energy, and not on its length. The second set of values has scattering in proportion to the density of states, which in doped crystals missed measurements by more, nearly always falling short, and sometimes had the wrong sign.", "Doping only moves the Fermi level in the static crystal's bands, which is crude at 10²¹ per cm³. Phonon drag and polarons are left out, and whether the crystal can be so doped or so heated isn't calculated.", "The remaining notes are on the crystal's structure and ground state.", "In a wide-gap oxide of Ti, V, Nb, Ta, Mo or W, the gap in r²SCAN is typically 0 to 15% below the measured edge of absorption, by our tests."], "caution": "Some of these results are doubtful; see the notes after them.", "structure": {"cell": {"a": 4.707, "b": 5.083, "c": 5.635}, "sites": [["Hf", "2a", 0, 0, 0.0805], ["Ti", "2b", 0, 0.5, 0.4276], ["O", "4c", 0.2192, 0.3393, 0.147], ["O", "4c", 0.2358, 0.8246, 0.3748]], "relaxed_in": "r²SCAN", "starting_structure": "a calculated one from the Materials Project"}, "values": {"net_doping_per_cm3": [1e+18, 1e+19, 1e+20, 1e+21], "seebeck_coefficient_microvolt_per_K": {"300 K": [-736, -538, -342, -165], "600 K": [-827, -629, -431, -238], "900 K": [-866, -668, -470, -273]}, "seebeck_coefficient_with_scattering_by_density_of_states_microvolt_per_K": {"300 K": [-656, -458, -265, -106], "600 K": [-773, -575, -378, -194], "900 K": [-831, -633, -435, -242]}, "seebeck_coefficient_by_axis_microvolt_per_K": {"a": {"300 K": [-742, -544, -348, -166], "600 K": [-828, -629, -432, -237], "900 K": [-865, -667, -469, -272]}, "b": {"300 K": [-721, -523, -328, -162], "600 K": [-831, -632, -435, -244], "900 K": [-872, -674, -476, -279]}, "c": {"300 K": [-728, -530, -335, -163], "600 K": [-814, -616, -418, -223], "900 K": [-854, -656, -458, -261]}}, "conductivity_over_relaxation_time_1e18_per_ohm_m_s": {"300 K": [0.005, 0.05, 0.49, 4.4], "600 K": [0.0039, 0.039, 0.39, 3.7], "900 K": [0.0033, 0.033, 0.33, 3.2]}, "conductivity_over_relaxation_time_by_axis_1e18_per_ohm_m_s": {"a": {"300 K": [0.01, 0.1, 1.0, 9.3], "600 K": [0.0081, 0.081, 0.81, 7.7], "900 K": [0.0069, 0.069, 0.69, 6.7]}, "b": {"300 K": [0.0036, 0.036, 0.35, 2.9], "600 K": [0.0027, 0.027, 0.27, 2.5], "900 K": [0.0023, 0.023, 0.23, 2.3]}, "c": {"300 K": [0.0012, 0.012, 0.12, 1.0], "600 K": [0.00087, 0.0087, 0.086, 0.81], "900 K": [0.0007, 0.007, 0.069, 0.66]}}, "fermi_level_above_the_conduction_band_bottom_eV": {"300 K": [-0.16, -0.1, -0.04, 0.04], "600 K": [-0.38, -0.26, -0.14, -0.01], "900 K": [-0.62, -0.44, -0.26, -0.07]}, "conductivity_mass_in_electron_masses": {"300 K": [5.7, 5.7, 5.8, 6.4], "600 K": [7.2, 7.2, 7.3, 7.6], "900 K": [8.5, 8.5, 8.5, 8.8]}, "seebeck_mass_in_electron_masses": {"300 K": [6.5, 6.6, 6.6, 7.0], "600 K": [6.6, 6.6, 6.6, 6.6], "900 K": [6.0, 6.0, 6.0, 5.9]}, "highest_power_factor_over_relaxation_time_1e10_W_per_m_K2_s": {"300 K": 12, "600 K": 21, "900 K": 24}, "doping_at_that_power_factor_per_cm3": {"300 K": 1e+21, "600 K": 1e+21, "900 K": 1e+21}, "seebeck_coefficient_at_that_power_factor_microvolt_per_K": {"300 K": -165, "600 K": -238, "900 K": -273}, "gap_of_these_bands_eV": 3.1}, "ground_state": {"method": "r²SCAN", "program": "dft", "energy_above_hull_meV_per_atom": 44, "magnetic_order": "none"}, "notes_on_the_results": {"notes": ["The electrons are so heavy that they may hop rather than move in bands, which the calculation assumes.", "The bands have a gap of 3.10 eV, against a gap of 3.10 eV without spin–orbit coupling.", "Within 0.3 eV of their bottom, the conduction bands have minima at Γ (one valley), at the zone-boundary point k = (0, 0.5, 0) (one valley, shared by 3 bands of one spin, 0.06 eV higher) and at the zone-boundary point k = (0.5, 0, 0.5) (one valley, in one spin–orbit branch, 0.29 eV higher). Here k is in the reciprocal axes of the conventional cell. Valleys with a barrier of under 15 meV between them count as one. Where the coupling parts the spins, a valley that is named for a point may lie beside it.", "The highest power factor is sought among the dopings of 10¹⁷ to 10²¹ per cm³ that give the coefficient the carriers' own sign, and leave the Fermi level within 0.5 eV of the gap. At 300, 600 and 900 K it is still rising at one of those limits.", "The remaining notes are on the crystal's structure and ground state.", "Another structure of this formula, one from the Materials Project in space group P1, lies 15 meV per atom below the crystal."]}, "run_times": {"this_property": ["r²SCAN+SOC single point with band energies, 3 runs (12 atoms, 72 k-points): from 12 s (bands at 17 k-points) to 23 s (bands at 104 k-points) on 16 vCPUs (AMD EPYC), summing to 53 s.", "BoltzTraP2, band interpolation and Boltzmann transport (12 atoms, 28 bands, 160 irreducible k-points): 13 s on 4 vCPUs (AMD EPYC).", "BoltzTraP2, band interpolation and search for valleys (12 atoms, 28 bands, 160 irreducible k-points): 5 s on 4 vCPUs (AMD EPYC).", "Together these used 15 vCPU-minutes."]}}